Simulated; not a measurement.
{"formula": "Pb3Po2Br2", "space_group": "C2/m", "property": "Bader charges", "method": {"name": "r²SCAN+rVV10, with Bader's analysis of the density", "program": "our DFT code", "known_error": "In our tests on over 100 crystals, our DFT code's and VASP's mean charges of an element differed by 0.01 e in the median, and by about 0.3 e at most, in perchlorates, where our DFT code's match a calculation with all the electrons."}, "notes": ["A Bader charge is not an oxidation state: in a salt it's usually smaller, and in an alloy it also counts how the atoms share the space.", "Our own script averages the atoms' charges, and gives any maximum of the density on a bond between two like atoms of a non-metal or metalloid to those atoms.", "The values leave out spin–orbit coupling.", "The remaining notes are on the crystal's structure and ground state.", "Nearly all the compounds of Po from which the hull is built are copies of like elements' compounds, so a missing competing phase is likelier than usual.", "Without spin–orbit coupling, the gap in r²SCAN+rVV10 of a compound of Pb, Bi or Po can be far wider than the real one, as it is in PbTe and Bi₂Te₃.", "With spin–orbit coupling a gap in r²SCAN+rVV10 is usually too narrow, so it needn't be nearer the real one than the gap without."], "values": {"mean_charges_e": {"Pb": 0.81, "Po": -0.57, "Br": -0.64}, "mean_basin_volumes_Å3": {"Pb": 28.2, "Po": 46.7, "Br": 39.3}}, "structure": {"cell": {"a": 15.042, "b": 4.621, "c": 7.555, "beta": 101.52}, "sites": [["Pb", "2a", 0, 0, 0], ["Pb", "4i", 0.2599, 0, 0.7729], ["Po", "4i", 0.3831, 0, 0.1674], ["Br", "4i", 0.126, 0, 0.3649]], "relaxed_in": "r²SCAN+rVV10", "starting_structure": "a guess, made by putting other elements into another crystal's structure, with its cell estimated from like compounds, by learned potentials and a fit to DFT's volumes"}, "ground_state": {"method": "r²SCAN+rVV10", "program": "our DFT code", "energy_above_hull_meV_per_atom": 47, "magnetic_order": "none"}, "run_times": {"this_property": ["Our DFT code, r²SCAN+rVV10 single point with Bader charges (7 atoms, 162 k-points): 50 s on 4 vCPUs (Intel Xeon)."]}}